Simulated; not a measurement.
{"formula": "CaPd2Sb2", "space_group": "P4/nmm", "property": "Mössbauer parameters", "of": {"nucleus": "121Sb"}, "method": {"name": "r²SCAN", "program": "dft", "known_error": "In our tests its isomer shifts missed 16 measured ones by 0.5 mm/s on average, and its quadrupole couplings missed 83 measured ones of various elements, three of them Sb's, by 10% in the median."}, "notes": ["The parameters are for atoms at rest. Velocities are for the γ ray of 37.13 keV. The coupling is eQVzz, for the ground level's tabulated quadrupole moment Q of −543 mb (Stone, IAEA, INDC(NDS)-0833, 2021). A site's number counts its element's sites in the structure's order.", "The isomer shift is against InSb, from the density at the nucleus by a straight line that is fitted to the measured shifts of 16 sites. In our tests that line put InSb itself at +0.47 mm/s, and not at zero. How well it ranks similar crystals hasn't been tested.", "Spin–orbit coupling is left out, which can move the gradients at and beside Sb. In our tests it moved some heavy elements' by next to nothing, and Bi's in Bi₂Se₃ by over half."], "caution": "Some of these results are doubtful; see the notes after them.", "structure": {"origin_choice": 2, "cell": {"a": 4.559, "c": 10.885}, "sites": [["Ca", "2c", 0.25, 0.25, 0.2335], ["Pd", "2a", 0.75, 0.25, 0], ["Pd", "2c", 0.25, 0.25, 0.6325], ["Sb", "2b", 0.75, 0.25, 0.5], ["Sb", "2c", 0.25, 0.25, 0.8705]], "relaxed_in": "r²SCAN", "starting_structure": "a calculated one from the Alexandria database"}, "values": {"sites": {"Sb1": {"isomer_shift_mm_per_s": -1.06, "quadrupole_coupling_mm_per_s": 7.31, "Vzz_1e21_V_per_m2": -16.7, "asymmetry": 0, "Vzz_axis": "along c"}, "Sb2": {"isomer_shift_mm_per_s": 1.64, "quadrupole_coupling_mm_per_s": -0.33, "Vzz_1e21_V_per_m2": 0.76, "asymmetry": 0, "Vzz_axis": "along c (towards a neighbouring Pd)"}}, "mean_isomer_shift_mm_per_s": 0.29}, "ground_state": {"method": "r²SCAN", "program": "dft", "energy_above_hull_meV_per_atom": 29, "magnetic_order": "none"}, "notes_on_the_results": {"notes": ["At Sb2, a coarser mesh of k-points changes the quadrupole coupling by 0.05 mm/s.", "By Löwdin's projections, Sb1's valence shell holds 1.69 s and 3.43 p electrons, of which the p orbital along the axis of Vzz holds 1.32 electrons, and the two across it 1.06 each on average; Sb2's valence shell holds 1.56 s and 3.70 p electrons, of which the p orbital along the axis of Vzz holds 1.19 electrons, and the two across it 1.26 each on average. These counts move charge from anions to cations, so they compare only between sites with like neighbours, and to about 0.03 electron. In our tests such counts followed large changes of a gradient, but not always those of about 10%. In a few test crystals an s electron was worth about −19 mm/s of shift, and a p electron +1.", "The remaining notes are on the crystal's structure and ground state.", "Learned potentials relaxed some other structures of this formula and put them higher, and DFT didn't calculate them, so one may still be lower."]}, "run_times": {"this_property": ["r²SCAN single point with electric field gradients (10 atoms, 1,690 k-points): 20 s on 16 vCPUs (AMD EPYC).", "r²SCAN single point with electric field gradients (10 atoms, 784 k-points): 38 s on 4 vCPUs (AMD EPYC).", "r²SCAN single point (10 atoms, 384 k-points): 39 s on 4 vCPUs (AMD EPYC).", "Together these used 10 vCPU-minutes."]}}